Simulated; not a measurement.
{"formula": "C7H5MgNO5", "space_group": "P2_1/c", "property": "relaxed structure and formation energy", "method": {"name": "r²SCAN+rVV10", "program": "dft", "known_error": "On molecular and organic crystals with hydrogen in our tests, none with a Hubbard U, it put 14 formation energies 0.1 eV per atom below their measured enthalpies, and made volumes 5% too small, on average. Its competing phases and elements may have used any of our builds. Put on one zero, their energies agreed within 0.13 meV per atom in nine of ten, but about one magnetic run in fifty ended in another state."}, "notes": ["The hull is built from a list of measured and predicted phases of these elements, in the same method. Most of those were relaxed by a learned potential and then loosely by DFT, which in a few left the potential's cell as it was.", "The formation energy leaves out zero-point energy, which matters with so much hydrogen.", "An organic compound can lie far above the hull and still keep, since its bonds change only over high barriers.", "The groups are judged by their atoms' distances, and leave out bonds to metals.", "A label such as H1 counts that element's sites, in the structure's order.", "The formation energy is relative to N₂ molecules, H₂ molecules, hcp Mg, graphite and O₂ molecules.", "Our list of phases has no other structure of this formula, so none was compared.", "The gap in r²SCAN+rVV10 is typically 20 to 30% too narrow, by our tests."], "structure": {"cell": {"a": 8.795, "b": 9.82, "c": 8.519, "beta": 97.01}, "sites": [["N", "4e", 0.1275, 0.0658, 0.2896], ["H", "4e", 0.0027, 0.2374, 0.589], ["H", "4e", -0.0037, 0.5309, 0.6069], ["H", "4e", 0.2512, 0.6821, 0.066], ["H", "4e", 0.4093, 0.7148, 0.7595], ["H", "4e", 0.4574, 0.6323, 0.9099], ["Mg", "4e", 0.3583, 0.0584, 0.2074], ["C", "4e", 0.005, 0.6818, 0.0211], ["C", "4e", 0.0067, 0.5326, 0.2898], ["C", "4e", 0.1285, 0.1414, 0.4208], ["C", "4e", 0.1448, 0.6505, 0.1071], ["C", "4e", 0.1466, 0.5772, 0.2471], ["C", "4e", 0.2848, 0.1808, 0.501], ["C", "4e", 0.292, 0.5532, 0.3558], ["O", "4e", 0.2767, 0.5138, 0.493], ["O", "4e", 0.2928, 0.2518, 0.1258], ["O", "4e", 0.3852, 0.6313, 0.8115], ["O", "4e", 0.3982, 0.1407, 0.435], ["O", "4e", 0.4154, 0.5799, 0.3023]], "relaxed_in": "r²SCAN+rVV10", "before_relaxation": {"source": "a measured one from the Crystallography Open Database", "space_group": "P2_1/c", "cell": {"a": 8.786, "b": 10.232, "c": 8.555, "beta": 97.11}, "sites": [["N", "4e", 0.1316, 0.069, 0.2868], ["H", "4e", 0.0032, 0.2289, 0.5681], ["H", "4e", 0.0033, 0.519, 0.6177], ["H", "4e", 0.2388, 0.6782, 0.0742], ["H", "4e", 0.4288, 0.6874, 0.7442], ["H", "4e", 0.4504, 0.6239, 0.8915], ["Mg", "4e", 0.3622, 0.0642, 0.2013], ["C", "4e", 0.0022, 0.6829, 0.0274], ["C", "4e", 0.0035, 0.5349, 0.2908], ["C", "4e", 0.1314, 0.1439, 0.4157], ["C", "4e", 0.1422, 0.6506, 0.1127], ["C", "4e", 0.1436, 0.578, 0.2496], ["C", "4e", 0.2886, 0.1851, 0.4929], ["C", "4e", 0.2898, 0.5526, 0.3584], ["O", "4e", 0.2741, 0.5084, 0.4906], ["O", "4e", 0.2961, 0.2489, 0.1154], ["O", "4e", 0.3919, 0.6213, 0.7992], ["O", "4e", 0.4014, 0.1468, 0.4271], ["O", "4e", 0.4119, 0.5833, 0.3091]]}}, "values": {"formation_energy_eV_per_atom": -0.811, "energy_above_hull_meV_per_atom": 166, "cohesive_energy_eV_per_atom": 5.36, "band_gap_eV": 3.37, "gap_is_direct": true, "least_direct_gap_eV": 3.37, "density_g_per_cm3": 1.89, "volume_Å3_per_atom": 9.61, "magnetic_order": "none", "covalent_groups_of_non_metals_per_formula_unit": {"C7H3NO4": 1, "H2O": 1}, "dimensions_of_bonding": 3, "is_polar": false, "nearest_neighbours_Å": {"H–O": 0.97, "H–C": 1.08, "C–O": 1.25, "N–C": 1.33, "C–C": 1.39, "Mg–O": 2.01}, "neighbours": {"N": "2 C at 1.33 and 1.34 Å (118° apart) and 1 Mg at 2.23 Å", "H1, H2 and H3": "1 C at 1.08 Å", "H4": "1 O at 0.97 Å, facing 1 O at 2.05 Å (O–H···O 139°)", "H5": "1 O at 0.99 Å, facing 1 O at 1.72 Å (O–H···O 172°)", "Mg": "5 O at 2.01 to 2.09 Å and 1 N at 2.23 Å [MgO₅N octahedron, angles 76 to 104°]", "C1 and C4": "1 H at 1.08 Å and 2 C at 1.39 Å (C–C–C 119°)", "C2": "1 H at 1.08 Å, 1 N at 1.33 Å and 1 C at 1.39 Å (N–C–C 123°)", "C3": "1 N at 1.34 Å and 2 C at 1.39 and 1.51 Å", "C5": "3 C (2 at 1.39 and 1 at 1.50 Å)", "C6 and C7": "2 O at 1.25 to 1.27 Å (125 to 127° apart) and 1 C at 1.50 to 1.51 Å", "O1, O2, O4 and O5": "1 C at 1.25 to 1.27 Å and 1 Mg at 2.01 to 2.09 Å", "O3": "2 H at 0.97 and 0.99 Å (103° apart) and 1 Mg at 2.06 Å"}, "lowest_mixture_of_other_formulas": [{"formula": "(NH4)2CO3·H2O", "space_group": "Pnma", "share_of_atoms": 0.447, "formation_energy_eV_per_atom": -0.855, "structure_is_from": "OQMD"}, {"formula": "C", "share_of_atoms": 0.289}, {"formula": "MgCO3", "space_group": "R-3c", "share_of_atoms": 0.263, "formation_energy_eV_per_atom": -2.26, "structure_is_from": "the Materials Project"}], "energy_above_that_mixture_meV_per_atom": 166}, "measured": ["Measured at an unlisted temperature: a = 8.786 Å, b = 10.232 Å, c = 8.555 Å and β = 97.11° (Saha et al., Dalton transactions, 2012; COD 7019199). The relaxed volume is 4.3% smaller. In the measured cell, the relaxed fractional coordinates put every atom but H within 0.17 Å of its measured place, and every H within 0.37 Å. A measured place of H is often rough, above all where it was found with X-rays, which hardly see H and put it too near the atom that it is bonded to."], "notes_on_the_results": {"notes": ["DFT reaches this structure both by itself and after a learned potential has taken the relaxation's first steps. No distortion of lower symmetry was looked for, except any that an order of spins or orbitals brings, so the crystal may be unstable against one.", "No moments survive from a start with parallel spins.", "The band gap is direct, at Γ. The conduction bands are as low at a point near k = (0.02, 0.03, 0.23), to within 0.01 eV. Here k is in the reciprocal axes of the conventional cell."]}, "run_times": {"relaxation_and_ground_state": ["The learned potential PET-MAD, first guess at the structure, which DFT may not use (76 atoms): 43 s on 4 vCPUs (AMD EPYC).", "r²SCAN+rVV10 single point, 3 runs (76 atoms): from 15 s (16 k-points, spin-polarised) to 17 s (60 k-points) on 16 vCPUs (AMD EPYC), summing to 49 s.", "r²SCAN+rVV10 relaxation, 2 runs (76 atoms): 24 s (8 k-points, 10 steps) and 30 s (16 k-points, 11 steps) on 16 vCPUs (AMD EPYC).", "r²SCAN+rVV10 single point with band energies, 3 runs (76 atoms, 16 k-points): from 14 s (bands at 15 k-points) to 36 s (bands at 69 k-points) on 16 vCPUs (AMD EPYC), summing to 71 s.", "Together these used 49 vCPU-minutes."]}}